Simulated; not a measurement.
{"formula": "TcP2O7", "space_group": "P2_1", "property": "band gap", "method": {"name": "HSE06, without phonons or spin–orbit coupling", "program": "dft", "known_error": "In our one test on a magnet of a 4d or 5d metal HSE06's gap was about 2 eV wider than the measured one, and in 44 magnetic insulators of 3d metals it missed by 0.7 eV on average."}, "notes": ["Whether the gap is direct is judged in the zone of the magnetic cell, which is twice as large as the crystal's primitive cell and folds its bands.", "Excitations within a partly filled d shell can absorb light far below this gap.", "The remaining notes are on the crystal's structure and ground state.", "r²SCAN can choose the wrong magnetic order, or give one to a crystal that really has none."], "values": {"band_gap_eV": 3.6, "gap_type": "indirect", "least_direct_gap_eV": 3.65}, "structure": {"cell": {"a": 4.862, "b": 8.048, "c": 7.046, "beta": 106.9}, "sites": [["Tc", "2a", 0.2176, 0, 0.2282], ["P", "2a", 0.2255, 0.7348, 0.6068], ["P", "2a", 0.3949, 0.3145, 0.0072], ["O", "2a", 0.0421, 0.1902, 0.3345], ["O", "2a", 0.141, 0.8379, 0.4202], ["O", "2a", 0.1661, 0.4477, 0.9591], ["O", "2a", 0.2757, 0.14, 0.0113], ["O", "2a", 0.4109, 0.8155, 0.1273], ["O", "2a", 0.4054, 0.5817, 0.595], ["O", "2a", 0.4164, 0.8573, 0.7721]], "relaxed_in": "r²SCAN", "starting_structure": "a guess, made by putting other elements into another crystal's structure, and relaxing or resizing it with learned potentials"}, "ground_state": {"method": "r²SCAN", "program": "dft", "energy_above_hull_meV_per_atom": 0, "band_gap_eV": 2.19, "magnetic_order": "antiferromagnetic"}, "run_times": {"this_property": ["HSE06 single point with band energies (40 atoms, 20 k-points, bands at 6 k-points, spin-polarised): 95 s on 32 vCPUs (Intel Xeon)."]}}